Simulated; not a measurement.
{"formula": "Cr2RhIr", "space_group": "Pmmm", "property": "relaxed structure and formation energy", "method": {"name": "r²SCAN", "program": "dft", "known_error": "On magnetic metals in our tests, it missed measured formation enthalpies by 0.08 eV per atom and volumes by 2% on average. Its competing phases and elements may have used any of our builds. Put on one zero, their energies agreed within 0.13 meV per atom in nine of ten, but about one magnetic run in fifty ended in another state."}, "notes": ["A learned potential took the relaxation's first steps, and DFT finished it. No distortion of lower symmetry was looked for, except any that an order of spins or orbitals brings, so the crystal may be unstable against one.", "In our tests the cohesive energies of 22 transition metals missed by 0.4 eV per atom on average, and a compound carries its elements' errors in proportion.", "The states at the Fermi level are averaged over about 0.1 eV.", "The formation energy is relative to antiferromagnetic bcc Cr, fcc Rh and fcc Ir.", "r²SCAN puts the magnetic metals Cr, Fe and Co too low in energy beside many of their compounds, so one that has been made can seem unstable, most of all where that element is among its competing phases. In our tests, the formation energies of CoSb, Co₂P, Zr₂Co, HfCo₂, FeGe, FeSi and Cr₃Si lay about 0.1 to 0.2 eV per atom above measured ones, but those of Pt's alloys with Cr or Fe (CrPt₃, FePt, FePt₃ and Fe₃Pt) lay about as far below.", "r²SCAN can give a metal moments that are too large, or that the real one lacks, and can choose the wrong order.", "r²SCAN's large moments on Cr made several metals' volumes over 5% too large in our tests."], "values": {"formation_energy_eV_per_atom": -0.196, "energy_above_hull_meV_per_atom": 11, "cohesive_energy_eV_per_atom": 5.08, "band_gap_eV": 0.0, "states_at_fermi_level_per_eV_per_atom": 1.15, "unenhanced_sommerfeld_coefficient_mJ_per_K2_per_mol_of_atoms": 2.71, "density_g_per_cm3": 12.17, "volume_Å3_per_atom": 13.61, "magnetic_order": "antiferromagnetic", "kind_of_order_is_decided_in_this_method": true, "net_moment_μB_per_formula_unit": 0.0, "formation_energy_with_spin_orbit_eV_per_atom": -0.197, "band_gap_with_spin_orbit_eV": 0.0, "states_at_fermi_level_with_spin_orbit_per_eV_per_atom": 1.16, "dimensions_of_bonding": 3, "is_polar": false, "nearest_neighbours_Å": {"Cr–Ir": 2.66, "Cr–Rh": 2.67}, "neighbours": {"Cr": "4 Ir at 2.66 Å, 4 Rh at 2.67 Å and 4 Cr (1 at 2.71, 2 at 2.72 and 1 at 2.73 Å) [cuboctahedron]", "Rh": "8 Cr at 2.67 Å, 2 Rh at 2.72 Å and 2 Ir at 2.72 Å [cuboctahedron]", "Ir": "8 Cr at 2.66 Å, 2 Ir at 2.72 Å and 2 Rh at 2.72 Å [cuboctahedron]"}, "lowest_mixture_of_other_formulas": [{"formula": "CrIr", "space_group": "Cmmm", "share_of_atoms": 0.5, "formation_energy_eV_per_atom": -0.253, "structure_is_by_analogy": true}, {"formula": "CrRh", "space_group": "Pmma", "share_of_atoms": 0.5, "formation_energy_eV_per_atom": -0.159, "structure_is_by_analogy": true}], "energy_above_that_mixture_meV_per_atom": 11}, "structure": {"cell": {"a": 2.716, "b": 3.687, "c": 5.435}, "sites": [["Cr", "2q", 0, 0, 0.251], ["Rh", "1f", 0.5, 0.5, 0], ["Ir", "1h", 0.5, 0.5, 0.5]], "relaxed_in": "r²SCAN", "before_relaxation": {"source": "a calculated one from the Alexandria database", "space_group": "Pmmm", "cell": {"a": 2.666, "b": 3.682, "c": 5.336}, "sites": [["Cr", "2q", 0, 0, 0.2572], ["Rh", "1f", 0.5, 0.5, 0], ["Ir", "1h", 0.5, 0.5, 0.5]]}}, "notes_on_the_results": {"notes": ["The values with spin–orbit coupling rest on a further run, with no atom moved and the spins started along c. All the others leave it out. The coupling's change in the states at the Fermi level is only rough, above all near a band's edge, since its tetrahedra aren't corrected for the bands' curvature.", "The hull is built from a list of measured and predicted phases of these elements, in the same method. Most of those were relaxed by a learned potential and then loosely by DFT, which in a few left the potential's cell as it was. Where a further search of such a phase's structure and magnetic order ended lower and lowers the hull, that result counts.", "Another structure of this formula, one built by analogy with a form of Mn₂RhIr, in space group I4/mmm, lies 2 meV per atom below the crystal, which counts as a tie, and has nearly the same volume."]}, "run_times": {"relaxation_and_ground_state": ["The learned potential PET-OMat, first guess at the structure, which DFT may not use (4 atoms): 13 s on 4 vCPUs (AMD EPYC).", "r²SCAN single point, 30 runs: from 5 s (4 atoms, 792 k-points, light settings) to 32 s (8 atoms, 400 k-points, spin-polarised, light settings) on 4 vCPUs (Intel Xeon), summing to 9.4 min.", "r²SCAN single point (8 atoms, 784 k-points, spin-polarised): 14 s on 16 vCPUs (Intel Xeon).", "r²SCAN relaxation, 5 runs (spin-polarised): from 11 s (4 atoms, 700 k-points, 10 steps) to 38 s (4 atoms, 3,808 k-points, 7 steps) on 16 vCPUs (Intel Xeon), summing to 2.1 min.", "r²SCAN relaxation, 2 runs (4 atoms, 700 k-points): 8 s (2 steps) and 16 s (7 steps) on 4 vCPUs (Intel Xeon).", "r²SCAN single point, 3 runs (4 atoms, spin-polarised, light settings): from 33 s (784 k-points) to 36 s (864 k-points) on 4 vCPUs (Intel Xeon), summing to 1.7 min.", "r²SCAN single point with band energies (8 atoms, 784 k-points, bands at 345 k-points, spin-polarised): 23 s on 16 vCPUs (Intel Xeon).", "r²SCAN single point with density of states (8 atoms, 250 k-points, 2,000-point k-mesh for the density of states, spin-polarised): 44 s on 16 vCPUs (Intel Xeon).", "r²SCAN+SOC single point with density of states (8 atoms, 250 k-points, 2,000-point k-mesh for the density of states): 55 s on 16 vCPUs (Intel Xeon).", "Together these used 1.9 vCPU-hours."]}}